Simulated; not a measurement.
{"formula": "Cu12Au3Ga", "space_group": "P4/mmm", "property": "plasma frequency and Fermi velocity", "method": {"name": "r²SCAN", "program": "The DFT code and BoltzTraP2 26.3.1", "known_error": "In our tests on 28 metals, its plasma frequencies missed the measured ones by 13% in the median and were mostly too high, most of all in the magnets Fe and FeSn, at 1.7 and 2.6 times the measured."}, "notes": ["BoltzTraP2 interpolated the bands from 11664 irreducible k-points. The sums over the Fermi surface are at 300 K, without spin–orbit coupling. The plasma frequency is Drude's, unscreened. All electrons are taken to have one mean free path λ, which isn't calculated. Correlations that make electrons heavier are left out."], "values": {"plasma_frequency_eV": 7.63, "rms_fermi_velocity_1e5_m_per_s": 9.96, "resistivity_times_mean_free_path_1e-16_ohm_m2": 8.69, "lowest_plasma_frequency_eV": 7.57, "highest_plasma_frequency_eV": 7.66, "resistivity_times_mean_free_path_along_best_axis_1e-16_ohm_m2": 8.48, "resistivity_times_mean_free_path_along_worst_axis_1e-16_ohm_m2": 9.14}, "structure": {"cell": {"a": 3.72, "c": 14.823}, "sites": [["Cu", "1a", 0, 0, 0], ["Cu", "1b", 0, 0, 0.5], ["Cu", "2g", 0, 0, 0.2548], ["Cu", "4i", 0, 0.5, 0.1267], ["Cu", "4i", 0, 0.5, 0.3812], ["Au", "1c", 0.5, 0.5, 0], ["Au", "2h", 0.5, 0.5, 0.2526], ["Ga", "1d", 0.5, 0.5, 0.5]], "relaxed_in": "r²SCAN", "starting_structure": "a calculated one from the Alexandria database"}, "ground_state": {"method": "r²SCAN", "program": "dft", "energy_above_hull_meV_per_atom": 6, "magnetic_order": "none"}, "notes_on_the_results": {"notes": ["The plasma frequency is 7.66 eV in the ab plane and 7.57 along c, with a root mean square of 7.63. On their own k-mesh, these sums have 0.29 states per eV and atom at the Fermi level.", "The resistivity times λ is 8.48 × 10⁻¹⁶ Ω m² in the ab plane and 9.14 along c, with a harmonic mean of 8.69."]}, "run_times": {"this_property": ["r²SCAN single point with band energies, 46 runs (16 atoms, 256 k-points): from 18 s (bands at 56 k-points) to 75 s (bands at 531 k-points) on 16 vCPUs, summing to 31 min.", "BoltzTraP2, band interpolation and Boltzmann transport, 5 runs (16 atoms): from 12 s (10 bands, 56 irreducible k-points) to 36 s (11 bands, 1,708 irreducible k-points) on 4 vCPUs (Intel Xeon), summing to 1.8 min.", "BoltzTraP2, band interpolation and Boltzmann transport, 2 runs (16 atoms, 11 bands): 99 s (4,338 irreducible k-points) and 13 min (11,664 irreducible k-points) on 32 vCPUs (AMD EPYC).", "Together these used 16 vCPU-hours."]}}